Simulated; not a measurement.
{"formula": "MnNi2Pt", "space_group": "I-4m2", "property": "electric field gradients and quadrupole couplings", "method": {"name": "r²SCAN", "program": "our DFT code", "known_error": "These runs use our DFT code's usual PAW data, as the ground state did."}, "notes": ["The gradients are for atoms at rest. Vzz is the tensor's principal value of largest size. A coupling is the size of eQVzz/h, for the isotope's tabulated quadrupole moment Q (Stone, IAEA, INDC(NDS)-0833, 2021). A site's number counts its element's sites in the structure's order.", "Spin–orbit coupling is left out, which can move the gradients at and beside Pt. In our tests it moved some heavy elements' by next to nothing, and Bi's in Bi₂Se₃ by over half.", "We haven't compared a gradient at Pt with measurement, so the known error doesn't cover it.", "The gradients are those of the magnetic state, whose order, uneven filling of the orbitals or slight distortion can give a site a gradient or an asymmetry that the structure's symmetry forbids. Where it makes a site's atoms differ, the largest is given. An NQR line leaves out the hyperfine field of that order, which would split it.", "The remaining notes are on the crystal's structure and ground state.", "r²SCAN can give a metal moments that are too large, or that the real one lacks, and can choose the wrong order."], "caution": "Some of these results are doubtful; see the notes after them.", "values": {"sites": {"Mn": {"Vzz_1e21_V_per_m2": -1.25, "asymmetry": 0.0, "isotope": "55Mn", "quadrupole_coupling_size_MHz": 9.99, "highest_NQR_line_MHz": 3.0}, "Ni1": {"Vzz_1e21_V_per_m2": 4.11, "asymmetry": 0.0, "isotope": "61Ni", "quadrupole_coupling_size_MHz": 16.1, "highest_NQR_line_MHz": 8.05}, "Ni2": {"Vzz_1e21_V_per_m2": 0.88, "asymmetry": 0.0, "isotope": "61Ni", "quadrupole_coupling_size_MHz": 3.44, "highest_NQR_line_MHz": 1.72}, "Pt": {"Vzz_1e21_V_per_m2": -1.34, "asymmetry": 0.0, "Vzz_axis": "along c"}}}, "structure": {"cell": {"a": 3.678, "c": 7.413}, "sites": [["Mn", "2a", 0, 0, 0], ["Ni", "2b", 0, 0, 0.5], ["Ni", "2c", 0, 0.5, 0.25], ["Pt", "2d", 0, 0.5, 0.75]], "relaxed_in": "r²SCAN", "starting_structure": "a calculated one from the Alexandria database"}, "ground_state": {"method": "r²SCAN", "program": "our DFT code", "energy_above_hull_meV_per_atom": 84, "magnetic_order": "antiferromagnetic"}, "notes_on_the_results": {"notes": ["By Löwdin's projections in our DFT code, Pt's d orbitals hold 9.06 electrons, and dxy + dx²−y² − (dxz + dyz)/2 − dz² is −0.01, with z along the axis of Vzz. These counts move charge from anions to cations, so they compare only between sites with like neighbours, and to about 0.03 electron. A positive imbalance makes Vzz more positive, but uneven p orbitals, which aren't counted, often outweigh it.", "The gradient at Pt is what is left of large parts that cancel.", "The gradient at Ni1 and Ni2 is less sure than the known error says. In our repeats of gradients over 0.3 × 10²¹ V/m² that passed our other checks, our DFT code's and VASP's sizes differed by over a quarter at 17 of 48 sites of Ni, against 4% of the sites of most other elements.", "At Mn, Ni1 and Ni2, a coarser mesh of k-points may change the gradient by up to a quarter, or by 0.04 × 10²¹ V/m² where it is small.", "The remaining notes are on the crystal's structure and ground state.", "Another structure of this formula, one from OQMD in space group P4/mmm, lies 62 meV per atom below the crystal."]}, "run_times": {"this_property": ["Our DFT code, r²SCAN single point with electric field gradients (8 atoms, 3,872 k-points, spin-polarised): 88 s on 16 vCPUs (Intel Xeon).", "Our DFT code, r²SCAN single point with electric field gradients on a coarser k-mesh as a check (8 atoms, 1,728 k-points, spin-polarised): 2.9 min on 4 vCPUs (Intel Xeon).", "Our DFT code, r²SCAN single point (8 atoms, 968 k-points, spin-polarised): 5.4 min on 4 vCPUs (Intel Xeon).", "Together these used 57 vCPU-minutes."]}}